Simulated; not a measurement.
{"fragment": "CH2", "formula": "CH2", "face": "TiN(100)", "about": "Part of a network of reactions for the thermal atomic layer deposition of TiN on itself. The slab was cut from the crystal at rev-vdW-DF2's lattice (a = 4.230 Å), and is 6.4 Å thick, with its lowest 50% of atoms held and N and Ti outermost. In rev-vdW-DF2 it had the lowest surface energy of 6 endings with the film's own formula, of 6 low-index faces that aren't polar, each in its smallest cell. In rev-vdW-DF2's tests of this slab with Cl, CO and an adatom, a finer k-mesh than the energies' moved an energy of adsorption by up to 0.03 eV (1.4%), a wider cell (where the site was the same) by 0.010 eV (0.5%), and more held layers by 0.12 eV (6.2%), where the percentages are of those energies' mean size. Its low work function can bring the program's warning of density in the vacuum, but 7.5 Å more vacuum moved the energies of NH₃, NH₂ and Br by under 0.001 eV (0.1% of their binding). Vibrations are taken on a rigid slab, so by the reduced mass the stretch of a bond to one of its N, other than H's, can be a quarter or more too low.", "method": "Plane-wave PAW DFT. rev-vdW-DF2 made the structures and vibrations, from starts that learned potentials proposed, and r²SCAN+rVV10, optB88-vdW and RPBE are single points on those structures. optB88-vdW is close kin to rev-vdW-DF2, so their agreement shows little, and RPBE has no dispersion, so it binds large fragments too weakly. A star marks what is adsorbed. Each fragment is alone in its cell on a clean face, where a film that grows is crowded and rough. Energies are electronic, with no zero-point energy unless they say so. The slab is Ti48N48, with its lowest 48 atoms held, in a cell of 1.07 nm² by 22.5 Å, with a dipole correction. Its k-mesh is 2×2 shifted for structures and 3×3 for energies, which are extrapolated from a Gaussian smearing of 0.2 eV. Each energy had a search for lower electronic states. rev-vdW-DF2's also tested for a magnet, and the other methods have spin only where it found one. Free molecules and solids were relaxed in rev-vdW-DF2 too, in cells and meshes of their own, and each method has one cutoff for them and the slab. Atoms count as bonded within 1.22 times the sum of their covalent radii plus 0.1 Å, and hollows of different stacking aren't told apart. Wavenumbers are with the slab held still, so by the reduced mass the stretch of a bond to one of its atoms is too low, by up to about half where that atom is much the lighter.", "search": "The learned potential PET-MAD relaxed 32 starts, which were made by docking it at random sites. It then tried 16 changes to the lowest. Another learned potential relaxed 96 more starts. DFT relaxed 2 of the proposed structures.", "known_errors": ["Against 9 binding energies of H, O and small molecules on Ru, Rh and Ir, derived from measurements, the mean absolute error was 0.33 eV (29% of the mean size) in rev-vdW-DF2, 0.49 (43%) in r²SCAN+rVV10, 0.33 (29%) in optB88-vdW and 0.29 (25%) in RPBE. In rev-vdW-DF2, all of them were too strong. RPBE's error is mostly that of NH₃ and two alkanes, which it binds too weakly or not at all. In rev-vdW-DF2, 7 differences between them of over 0.2 eV (0.61 on average) were 25% off, and 100% had the right sign. So rev-vdW-DF2 missed our pass mark (0.2 eV and 25%, with differences under 50% off and 85% right in sign). Trends between faces are barely tested. No measured case had a halogen, a precursor or a large ligand, or was on Mo or a compound.", "A random 75 early fragments were searched again, about three times as hard and from another seed. In rev-vdW-DF2 that found a state over 0.1 eV lower (3% of a mean formation energy) in 6 of them, by at most 0.8 eV. The larger ones among them had had about 50 to 65 starts on PET-MAD, where later ones have 112."], "formation_energy_eV": {"reaction": "CH4(g) → CH2* + H2(g)", "rev-vdW-DF2": 1.9, "r²SCAN+rVV10": 1.99, "optB88-vdW": 1.91, "RPBE": 2.42, "range": "0.52 eV, 25% of their mean size (0.09 eV without RPBE)", "signs": "agree"}, "in_rev-vdW-DF2": {"bonded": "C to 1 N and 1 Ti", "bonds_to_the_slab_Å": {"C1–N(s)": [1.46], "C1–Ti(s)": [2.17]}, "own_bonds_Å": {"C1–H2": 1.11, "C1–H3": 1.12}, "bader_charge_e": -0.13, "bader_charges_e": {"C1": -0.05, "H2": -0.03, "H3": -0.05}, "work_function_eV": {"clean": 3.17, "with_it": 3.23}, "d_band_centre_of_the_bonded_atoms_when_clean_eV": 0.79, "largest_move_of_a_slab_atom_Å": 0.12, "wavenumbers_cm-1": "77 360 465 669 863 1063 1443 2758 2835", "poses_and_their_eV_above_it_on_the_structures_mesh": [["C to 1 N and 1 Ti", 0.0], ["C to 2 Ti", 0.36]], "structure_Å": "C1 0.00 0.00 1.39; H2 0.09 0.89 2.06; H3 0.37 -0.89 1.96; Ti(s) -1.60 -0.26 -0.06; N(s) 0.57 0.17 0.06"}, "run_times": ["a search for a fragment's poses with the learned potential PET-MAD (99 atoms): 92 s on 16 vCPUs (Intel Xeon).", "relaxations with a learned potential, and not DFT (99 atoms): 6 s on one shared H100.", "rev-vdW-DF2 relaxation of a slab, 3 runs (96 to 99 atoms): 72 to 116 s each on 16 vCPUs (Intel Xeon).", "rev-vdW-DF2 single point on a slab, with a search for lower electronic states, 3 runs (96 to 99 atoms): 50 to 378 s each on 16 vCPUs (AMD EPYC, Intel Xeon).", "r²SCAN+rVV10 single point on a slab, with a search for lower electronic states, 2 runs (96 to 99 atoms): 125 to 131 s each on 16 vCPUs (AMD EPYC).", "optB88-vdW single point on a slab, with a search for lower electronic states, 2 runs (96 to 99 atoms): 105 to 259 s each on 16 vCPUs (Intel Xeon).", "RPBE single point on a slab, with a search for lower electronic states, 2 runs (96 to 99 atoms): 47 to 84 s each on 16 vCPUs (Intel Xeon).", "rev-vdW-DF2 force constants of an adsorbate by finite differences in the DFT code (99 atoms): 814 s on 16 vCPUs (Intel Xeon)."]}